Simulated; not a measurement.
{"formula": "Sc2PtSb", "space_group": "Amm2", "property": "plasma frequency and Fermi velocity", "method": {"name": "r²SCAN", "program": "The DFT code and BoltzTraP2 26.3.1", "known_error": "In our tests on 28 metals, its plasma frequencies missed the measured ones by 13% in the median and were mostly too high, most of all in the magnets Fe and FeSn, at 1.7 and 2.6 times the measured."}, "notes": ["BoltzTraP2 interpolated the bands from 396 irreducible k-points. The sums over the Fermi surface are at 300 K, without spin–orbit coupling. The plasma frequency is Drude's, unscreened. All electrons are taken to have one mean free path λ, which isn't calculated. Correlations that make electrons heavier are left out."], "values": {"plasma_frequency_eV": 3.21, "rms_fermi_velocity_1e5_m_per_s": 4.76, "resistivity_times_mean_free_path_1e-16_ohm_m2": 24.1, "lowest_plasma_frequency_eV": 2.13, "highest_plasma_frequency_eV": 4.36, "resistivity_times_mean_free_path_along_best_axis_1e-16_ohm_m2": 14.0, "resistivity_times_mean_free_path_along_worst_axis_1e-16_ohm_m2": 42.3}, "structure": {"cell": {"a": 4.092, "b": 3.901, "c": 10.649}, "sites": [["Sc", "2a", 0, 0, 0], ["Sc", "2b", 0.5, 0, 0.2928], ["Pt", "2a", 0, 0, 0.7529], ["Sb", "2b", 0.5, 0, 0.5715]], "relaxed_in": "r²SCAN", "starting_structure": "a calculated one from the Alexandria database"}, "ground_state": {"method": "r²SCAN", "program": "dft", "energy_above_hull_meV_per_atom": 83, "magnetic_order": "none"}, "notes_on_the_results": {"notes": ["The plasma frequency is 4.36 eV along b, 2.70 along a and 2.13 along c, with a root mean square of 3.21. On their own k-mesh, these sums have 0.37 states per eV and atom at the Fermi level.", "The resistivity times λ is 14.0 × 10⁻¹⁶ Ω m² along b, 33.8 along a and 42.3 along c, with a harmonic mean of 24.1."]}, "run_times": {"this_property": ["r²SCAN single point with band energies, 3 runs (4 atoms, 560 k-points): from 22 s (bands at 156 k-points) to 43 s (bands at 396 k-points) on 4 vCPUs, summing to 95 s.", "BoltzTraP2, band interpolation and Boltzmann transport, 2 runs (4 atoms, 3 bands): 5 s (156 irreducible k-points) and 5 s (396 irreducible k-points) on 4 vCPUs (AMD EPYC).", "Together these used 7.0 vCPU-minutes."]}}